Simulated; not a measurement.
{"material": "amorphous La₆₁Hf₂₀Al₁₉ oxide", "family": "amorphous high-κ oxides", "design": {"base": "La", "second": "Hf", "second_percent": 20, "third": "Al", "third_percent": 19, "fourth": null, "fourth_percent": 0, "nitrogen": 0}, "nominal_atomic_percent": {"Al": 7.31, "Hf": 7.69, "La": 23.46, "O": 61.54}, "method": "One cell of this glass, which learned potentials quenched from the melt and DFT then relaxed. One cell's values scatter about the glass's. Springs kept the hot anions from pairing. So fast a quench leaves more disorder than a real glass has, and the composition may really crystallise or unmix. VASP then calculated the cells in r²SCAN+rVV10 at one k-point, without spin. A cell counts as relaxed if no force is over 0.15 eV/Å. A learned potential proposes how the ions follow a strain or a field, and directions in which it slides are pinned. That can leave one cell's modulus a fifth too high. The moduli are Voigt's averages, an upper bound. Neighbours are counted within 1.32 times the cation's usual distance to its three nearest anions, and their means are over the cations. The mean bond length averages each kind of bond's median. The formation energy is from the elements' crystals and molecules, whose runs had their own cutoff and k-meshes, with no correction. The electrons' responses are plain r²SCAN's. The spectrum is of independent electrons on a finer mesh, with the empty bands raised by HSE06's shift. Tauc's line is fitted where α is 30,000 to 200,000 per cm, and no gap is given where it ends well below the cells' lowest transitions. The index is at 633 nm, from ε∞ in a finite field, with that spectrum's dispersion.", "check_against_measurements": {"summary": "Against measurements on dense films and bulk glasses of oxides and oxynitrides, this method's mean error, and its root-mean-square error in a change, were: density 1% low and 5% (45 cases); Young's modulus 18% low and 21% (29 cases); index 1% high and 3% (34 cases); dielectric constant κ 3% low and 37% (76 cases); Tauc gap 13% low and 23% (31 cases, and 1 with no value). Over amorphous materials of all sorts, they were 1% high and 2% for 50 bond lengths, and 1% high and 13% for 53 coordination numbers. No formation energy or thermal conductivity was compared.", "properties": {"density": {"bar": "met", "least_change_taken_as_resolved": "12%"}, "Young's modulus": {"bar": "missed, with an error in a change of 21% (23% among films), against a bar of 11% and 64% for predicting no change", "least_change_taken_as_resolved": "26%"}, "refractive index": {"bar": "missed, with an error in a change of 4.1% among films, against a bar of 3.5% and 19% for predicting no change", "least_change_taken_as_resolved": "7%"}, "dielectric constant κ": {"bar": "missed, with an error in a change of 37% (45% among films), against a bar of 15% and 90% for predicting no change", "least_change_taken_as_resolved": "57%"}, "Tauc gap": {"bar": "missed, with an error in a change of 23%, against a bar of 9% and 39% for predicting no change", "least_change_taken_as_resolved": "26%"}, "mean bond length": {"bar": "missed, with an error in a change of 2.7% among films, against a bar of 2% and 22% for predicting no change", "least_change_taken_as_resolved": "4%"}, "mean coordination number": {"bar": "missed, with an error in a change of 13% (15% among films), against a bar of 10% and 69% for predicting no change", "least_change_taken_as_resolved": "17%"}}}, "known_limit": "In the comparison with measurements, five of nine films with much La or Zr had a calculated κ of 1.6 to 1.8 times the measured one, though two of LaLuO₃ had a third too little. So a rise in κ that comes from adding either may not be real.", "atoms_in_the_cell": {"Al": 7, "Hf": 8, "La": 23, "O": 61}, "density_g_per_cm3": 6.582, "youngs_modulus_gpa": 92.995, "mean_coordination": 6.237, "mean_bond_length_angstrom": 2.324, "formation_energy_ev_per_atom": -3.657, "bulk_modulus_gpa": 98.614, "shear_modulus_gpa": 34.626, "failures": [], "structure_from_the_learned_potential": {"cubic_cell_side_angstrom": 11.386, "positions_angstrom": {"Al": [[9.972, 1.524, 4.544], [4.474, 7.117, 0.105], [4.02, 3.113, 9.679], [3.129, 9.683, 7.614], [2.332, 0.567, 9.212], [4.044, 5.913, 3.062], [5.395, 5.617, 8.679]], "Hf": [[3.863, 11.322, 4.759], [4.425, 10.009, 10.342], [11.209, 4.981, 9.666], [9.33, 0.748, 7.858], [6.63, 8.762, 8.68], [1.946, 4.634, 0.894], [8.441, 3.859, 9.663], [1.632, 1.98, 3.634]], "La": [[3.746, 1.511, 1.06], [9.857, 10.333, 2.029], [0.547, 9.653, 5.331], [2.066, 9.97, 1.553], [7.222, 6.029, 3.737], [0.855, 2.62, 7.385], [7.902, 7.024, 11.239], [5.751, 1.179, 7.962], [5.991, 4.238, 0.734], [10.86, 9.485, 9.232], [9.758, 3.606, 1.66], [9.55, 7.02, 7.136], [3.986, 4.12, 5.948], [11.367, 7.387, 1.043], [8.381, 3.683, 6.258], [11.276, 1.271, 10.979], [2.346, 6.859, 8.772], [6.076, 2.224, 3.885], [7.277, 0.664, 0.06], [5.783, 9.317, 2.468], [7.9, 10.29, 5.231], [0.644, 5.479, 4.532], [5.037, 7.774, 5.939]], "O": [[7.982, 5.0, 1.896], [7.895, 2.434, 8.394], [1.41, 0.807, 1.915], [1.19, 4.776, 8.148], [5.039, 7.234, 3.673], [9.384, 0.136, 9.752], [3.723, 1.51, 3.448], [6.838, 5.066, 9.852], [2.647, 11.294, 10.797], [5.973, 2.042, 1.632], [0.402, 3.577, 0.034], [2.91, 5.764, 4.425], [3.64, 10.046, 3.187], [3.64, 11.15, 8.403], [9.954, 10.317, 7.103], [10.114, 11.168, 4.29], [1.527, 9.116, 7.935], [0.033, 7.43, 5.765], [2.656, 2.261, 8.969], [3.397, 9.623, 5.911], [3.324, 6.17, 1.433], [7.36, 8.28, 4.337], [10.504, 2.929, 9.234], [9.226, 5.531, 5.24], [2.3, 3.427, 2.4], [4.867, 3.873, 8.338], [3.472, 3.681, 11.259], [6.34, 4.241, 5.439], [1.793, 0.387, 4.979], [5.176, 4.53, 3.004], [5.179, 1.912, 10.264], [11.089, 7.036, 9.02], [5.88, 11.088, 4.263], [4.595, 1.57, 5.969], [7.63, 10.502, 1.771], [4.028, 6.063, 7.261], [8.402, 2.245, 4.239], [7.69, 0.568, 6.804], [9.284, 7.977, 1.343], [5.916, 6.723, 1.114], [11.053, 2.577, 3.638], [8.521, 8.41, 9.166], [9.416, 5.002, 8.158], [0.463, 8.915, 2.928], [9.678, 1.145, 1.144], [5.013, 10.834, 0.66], [6.194, 10.692, 9.45], [6.457, 6.858, 7.865], [4.312, 6.1, 10.04], [6.437, 9.435, 6.833], [8.034, 2.96, 11.37], [10.21, 1.886, 6.322], [4.241, 8.661, 8.496], [5.829, 8.387, 10.593], [1.744, 3.342, 5.33], [0.01, 9.814, 0.13], [1.253, 5.988, 10.823], [0.32, 5.433, 2.208], [0.66, 0.462, 8.716], [3.357, 8.535, 11.366], [9.602, 5.239, 10.928]]}}, "structure_relaxed_by_dft": {"cubic_cell_side_angstrom": 11.345, "positions_angstrom": {"Al": [[9.959, 1.488, 4.487], [4.418, 7.116, 0.078], [4.001, 3.091, 9.597], [3.101, 9.65, 7.555], [2.239, 0.574, 9.075], [4.175, 5.999, 3.051], [5.326, 5.609, 8.651]], "Hf": [[3.88, 11.208, 4.702], [4.298, 10.029, 10.273], [11.139, 4.981, 9.642], [9.397, 0.774, 7.837], [6.553, 8.78, 8.724], [1.964, 4.646, 0.899], [8.365, 3.86, 9.632], [1.684, 1.967, 3.607]], "La": [[3.687, 1.545, 1.009], [9.776, 10.295, 2.01], [0.525, 9.639, 5.31], [1.982, 9.921, 1.526], [7.384, 5.984, 3.795], [0.887, 2.701, 7.298], [7.84, 7.004, 11.21], [5.784, 1.08, 7.866], [5.96, 4.232, 0.781], [10.744, 9.395, 9.189], [9.724, 3.541, 1.721], [9.395, 6.987, 6.96], [4.07, 4.16, 5.834], [11.21, 7.311, 1.071], [8.425, 3.578, 6.252], [11.246, 1.277, 10.903], [2.269, 6.865, 8.72], [6.115, 2.15, 3.848], [7.234, 0.7, 0.002], [5.658, 9.307, 2.254], [7.876, 10.172, 5.321], [0.701, 5.546, 4.547], [5.09, 7.751, 5.972]], "O": [[7.96, 4.954, 1.901], [7.883, 2.339, 8.438], [1.407, 0.802, 1.87], [1.108, 4.84, 8.062], [5.288, 7.274, 3.691], [9.337, 0.123, 9.713], [3.753, 1.426, 3.385], [6.745, 5.037, 9.84], [2.505, 11.257, 10.674], [5.946, 2.028, 1.613], [0.41, 3.567, 0.036], [3.045, 5.885, 4.421], [3.575, 9.94, 3.139], [3.582, 11.146, 8.301], [9.851, 10.251, 7.069], [10.021, 11.084, 4.27], [1.493, 9.119, 7.903], [0.052, 7.433, 5.772], [2.581, 2.278, 8.938], [3.373, 9.536, 5.861], [3.345, 6.189, 1.456], [7.742, 7.832, 5.303], [10.455, 2.936, 9.15], [9.447, 5.317, 5.139], [2.378, 3.381, 2.346], [4.841, 3.86, 8.256], [3.476, 3.704, 11.177], [6.445, 4.267, 5.425], [1.812, 0.376, 4.951], [5.198, 4.535, 3.064], [5.132, 1.868, 10.171], [11.006, 7.027, 9.06], [5.877, 10.856, 4.206], [4.669, 1.508, 5.864], [7.55, 10.44, 1.709], [4.025, 6.06, 7.23], [8.441, 2.281, 4.092], [7.791, 0.715, 6.611], [9.105, 7.875, 1.535], [5.854, 6.718, 1.108], [11.074, 2.489, 3.581], [8.44, 8.422, 9.22], [9.262, 4.993, 8.109], [0.402, 8.853, 2.933], [9.665, 1.13, 1.128], [4.868, 10.838, 0.651], [6.12, 10.692, 9.493], [6.39, 6.898, 7.933], [4.234, 6.108, 9.987], [6.269, 9.657, 6.95], [8.003, 2.955, 0.006], [10.265, 1.868, 6.24], [4.18, 8.66, 8.511], [5.746, 8.411, 10.621], [1.833, 3.373, 5.251], [11.256, 9.693, 0.148], [1.241, 5.981, 10.794], [0.372, 5.397, 2.219], [0.559, 0.512, 8.556], [3.292, 8.533, 11.331], [9.529, 5.232, 10.887]]}}, "run_times": ["melt and quench on the learned potential PET-MAD-S 1.6 (with VASP's single points, to correct its pressure), 6 runs (96 to 101 atoms): 3,676 to 7,385 s each on 4 vCPUs (AMD EPYC, Intel Xeon).", "r²SCAN+rVV10 relaxation in VASP, 6 runs (96 to 101 atoms): 611 to 2,107 s each on 16 vCPUs (AMD EPYC, Intel Xeon).", "r²SCAN response to a field in VASP, 4 runs (99 to 101 atoms): 2,845 to 3,979 s each on 16 vCPUs (AMD EPYC).", "r²SCAN+rVV10 force constants in VASP, 4 runs (99 to 101 atoms): 708 to 1,812 s each on 16 vCPUs (AMD EPYC, Intel Xeon).", "r²SCAN+rVV10 elastic constants in VASP, 6 runs (96 to 101 atoms): 1,359 to 4,608 s each on 16 vCPUs (AMD EPYC, Intel Xeon).", "HSE06 levels in VASP, 4 runs (99 to 101 atoms): 327 to 755 s each on 16 vCPUs (AMD EPYC, Intel Xeon).", "r²SCAN optical spectrum in VASP, 4 runs (99 to 101 atoms): 1,370 to 1,647 s each on 16 vCPUs (AMD EPYC)."]}